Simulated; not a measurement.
{"formula": "Sr3Sc2Bi4", "space_group": "C2/m", "property": "relaxed structure and formation energy", "method": {"name": "r²SCAN+rVV10", "program": "our DFT code"}, "notes": ["A learned potential took the relaxation's first steps, and DFT finished it. No distortion of lower symmetry was looked for, except any that an order of spins or orbitals brings, so the crystal may be unstable against one.", "The values with spin–orbit coupling rest on a further run, with no atom moved. All the others leave it out. In our tests on six compounds, our DFT code and VASP differed by 0.01 eV per atom on average in the coupling's effect on the formation energy.", "The hull is built from a list of measured and predicted phases of these elements, in the same method. Most of those were relaxed by a learned potential and then loosely by DFT, which in a few left the potential's cell as it was.", "In our tests the cohesive energies of 22 transition metals missed by 0.4 eV per atom on average, and a compound carries its elements' errors in proportion.", "Without spin–orbit coupling, which lowers free atoms of Tl, Pb, Bi and Po, the cohesive energy is too high.", "A label such as Sr1 counts that element's sites, in the structure's order.", "Our list of phases has no other structure of this formula, so none was compared.", "Its two gaps alone don't show whether spin–orbit coupling has inverted the bands.", "Without spin–orbit coupling, the gap in r²SCAN+rVV10 of a compound of Pb, Bi or Po can be far wider than the real one, as it is in PbTe and Bi₂Te₃.", "With spin–orbit coupling a gap in r²SCAN+rVV10 is usually too narrow, unless the bands are inverted, so it needn't be nearer the real one than the gap without."], "caution": "Some of these results are doubtful; see the notes after them.", "values": {"formation_energy_eV_per_atom": -0.929, "energy_above_hull_meV_per_atom": 75, "cohesive_energy_eV_per_atom": 3.65, "band_gap_eV": 0.54, "gap_is_direct": false, "least_direct_gap_eV": 0.7, "density_g_per_cm3": 6.25, "volume_Å3_per_atom": 35.11, "magnetic_order": "none", "formation_energy_with_spin_orbit_eV_per_atom": -0.911, "band_gap_with_spin_orbit_eV": 0.23, "least_direct_gap_with_spin_orbit_eV": 0.62, "dimensions_of_bonding": 3, "is_polar": false, "nearest_neighbours_Å": {"Sc–Bi": 2.79, "Sr–Bi": 3.33}, "neighbours": {"Sr1": "6 Bi (4 at 3.33 and 2 at 3.68 Å) and 4 Sc at 3.93 Å", "Sr2": "7 Bi at 3.34 to 3.97 Å", "Sc": "4 Bi (1 at 2.79, 2 at 2.97 and 1 at 2.99 Å), 2 Sc at 3.57 Å and 2 Sr at 3.93 Å", "Bi1": "3 Sc (2 at 2.97 and 1 at 2.99 Å) and 5 Sr (1 at 3.68, 2 at 3.69 and 2 at 3.97 Å)", "Bi2": "1 Sc at 2.79 Å and 5 Sr (2 at 3.33, 1 at 3.34 and 2 at 3.37 Å)"}, "lowest_mixture_of_other_formulas": [{"formula": "Sr3Bi2", "space_group": "R-3", "share_of_atoms": 0.556, "formation_energy_eV_per_atom": -1.116, "structure_is_by_analogy": true}, {"formula": "ScBi", "space_group": "P6_3/mmc", "share_of_atoms": 0.444, "formation_energy_eV_per_atom": -0.864, "structure_is_from": "our own calculations"}], "energy_above_that_mixture_meV_per_atom": 75}, "structure": {"cell": {"a": 15.142, "b": 4.785, "c": 10.553, "beta": 124.25}, "sites": [["Sr", "2a", 0, 0, 0], ["Sr", "4i", 0.3657, 0, 0.2636], ["Sc", "4i", 0.3212, 0, 0.6505], ["Bi", "4i", 0.0877, 0, 0.4037], ["Bi", "4i", 0.3224, 0, 0.916]], "relaxed_in": "r²SCAN+rVV10", "before_relaxation": {"source": "a calculated one from the Alexandria database", "space_group": "C2/m", "cell": {"a": 15.172, "b": 4.855, "c": 10.536, "beta": 123.78}, "sites": [["Sr", "2a", 0, 0, 0], ["Sr", "4i", 0.3631, 0, 0.2676], ["Sc", "4i", 0.3229, 0, 0.6512], ["Bi", "4i", 0.088, 0, 0.4073], ["Bi", "4i", 0.3235, 0, 0.9199]]}}, "notes_on_the_results": {"notes": ["With a gap as narrow as this crystal's, r²SCAN+rVV10 can put the wrong valley lowest, as it does in Ge.", "The formation energy is relative to fcc Sr (ferromagnetic in r²SCAN+rVV10, unlike the real metal; the moments lower that metal by about 8 meV per Sr atom), hcp Sc (ferromagnetic in r²SCAN+rVV10, unlike the real metal; the moments lower that metal by about 40 meV per Sc atom) and rhombohedral Bi.", "No moments survive from a start with parallel spins.", "The band gap is indirect, from the zone-boundary point k = (0, 0, 0.5) to a point near k = (0.3, 0.36, 0.35). The least direct gap lies at a point near k = (1, 0.33, 0). Here k is in the reciprocal axes of the conventional cell."], "on_the_method": {"known_error": "On compounds with a large volume per atom in our tests, it missed measured formation enthalpies by 0.06 eV per atom and volumes by 1.7% on average. Its competing phases and elements may have used any of our builds. Put on one zero, their energies agreed within 0.13 meV per atom in nine of ten, but about one magnetic run in fifty ended in another state."}}, "run_times": {"relaxation_and_ground_state": ["The learned potential PET-MAD, first guess at the structure, which DFT may not use (9 atoms): 15 s on 4 vCPUs (AMD EPYC).", "Our DFT code, r²SCAN+rVV10 single point, 2 runs (9 atoms): 10 s (48 k-points) and 15 s (36 k-points, spin-polarised) on 4 vCPUs (AMD EPYC).", "Our DFT code, r²SCAN+rVV10 single point (9 atoms, 192 k-points): 9 s on 16 vCPUs (AMD EPYC).", "Our DFT code, r²SCAN+rVV10 relaxation, 2 runs (9 atoms): 8 s (135 k-points, 2 steps) and 12 s (60 k-points, 7 steps) on 16 vCPUs (AMD EPYC).", "Our DFT code, r²SCAN+rVV10 single point with band energies, 2 runs (9 atoms, 81 k-points): 8 s (bands at 45 k-points) and 15 s (bands at 140 k-points) on 16 vCPUs (AMD EPYC).", "Our DFT code, r²SCAN+rVV10 single point with band energies (9 atoms, 81 k-points, bands at 15 k-points): 14 s on 4 vCPUs (AMD EPYC).", "Our DFT code, r²SCAN+rVV10+SOC single point with band energies, 2 runs (9 atoms, 48 k-points): 14 s (bands at 12 k-points) and 14 s (with a search for the band edges over many further k-points) on 16 vCPUs (AMD EPYC).", "Together these used 25 vCPU-minutes."]}}